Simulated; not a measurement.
{"formula": "AcSnF7", "space_group": "P2_1", "property": "spin–orbit splittings at the band edges", "method": {"name": "r²SCAN with spin–orbit coupling", "program": "dft", "known_error": "In our tests on 11 semiconductors with no atom heavier than tellurium, r²SCAN's split-off energies were typically 5% under the measured ones (in Carrier and Wei, arXiv:cond-mat/0403409), while its gaps are usually too narrow, and its spin splittings have had only one test against measurement (Sakano et al., arXiv:1205.3005)."}, "notes": ["The bands, and so the gap, were made self-consistent with spin–orbit coupling, with no atom moved.", "Coordinates of k are in the reciprocal axes of the conventional cell.", "The remaining notes are on the crystal's structure and ground state.", "The gap of a halide in r²SCAN is typically 25 to 35% too narrow, by our tests."], "values": {"r²SCAN_gap_without_the_coupling_eV": 6.2, "r²SCAN_gap_with_the_coupling_eV": 6.16, "valence_top_at": "near k = (0.54, 0, −0.35)", "conduction_bottom_at": "near k = (0.01, 0, 0)", "valence_spin_splitting_meV": 31, "valence_spin_splitting_coefficient_α_eV_Å": 0.3, "conduction_spin_splitting_meV": 0, "conduction_spin_splitting_coefficient_α_eV_Å": "under 0.05"}, "structure": {"cell": {"a": 6.508, "b": 5.816, "c": 8.639, "beta": 101.76}, "sites": [["Ac", "2a", 0.1651, 0, 0.188], ["Sn", "2a", 0.3049, 0.0121, 0.7212], ["F", "2a", 0.07, 0.7966, 0.7158], ["F", "2a", 0.0779, 0.6473, 0.0389], ["F", "2a", 0.1101, 0.2754, 0.7059], ["F", "2a", 0.2595, -0.0012, 0.4895], ["F", "2a", 0.3523, 0.0281, 0.954], ["F", "2a", 0.4859, 0.2621, 0.2608], ["F", "2a", 0.4656, 0.7327, 0.2776]], "relaxed_in": "r²SCAN", "starting_structure": "a guess, made by putting other elements into another crystal's structure, and relaxing or resizing it with learned potentials"}, "ground_state": {"method": "r²SCAN", "program": "dft", "energy_above_hull_meV_per_atom": 0, "magnetic_order": "none"}, "notes_on_the_results": {"notes": ["Without the coupling, neither edge is a threefold level that lies clear of the other bands, so no split-off energy is given.", "Spins at the valence edge: the band's two branches lie 31 meV apart. The edge lies 0.123 Å⁻¹ from the zone-boundary point k = (0.5, 0, −0.5), where time reversal makes them meet, and 20 meV higher than the band there. Near that point they part by 2αk, with a linear coefficient α of 0.30 eV Å roughly along [3 0 2] and next to nothing across it. The spins keep mostly to one axis, roughly along [3 0 −2]. Their component along it makes up 100% of their squared length, with each direction of k weighted by its splitting squared. Rashba's pattern makes up 48% of the spins' squared length, with the same weights.", "Spins at the conduction edge: the band's two branches lie within 1 meV of each other. Near Γ they have no splitting that is linear in k, or one with a coefficient under 0.05 eV Å. The fit gives about 0.040, which is too small to be resolved here."]}, "run_times": {"this_property": ["r²SCAN+SOC single point with band energies (18 atoms, 36 k-points, with a search for the band edges over many further k-points): 16 min on 16 vCPUs (Intel Xeon)."]}}